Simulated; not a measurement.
{"formula": "Y4Mg3Ag", "space_group": "P4/mmm", "property": "orbital make-up of the electronic states", "method": {"name": "r²SCAN, with Löwdin's projections of the states", "program": "our DFT code", "known_error": "In our tests on 61 crystals, our DFT code and VASP agreed within 0.05 eV on a centre and 1 point on a share nine times in ten, but another choice of orbitals often changes a share by 10 to 60% of itself, and typically moves a centre by 0.1 eV, or by 0.3 for an early metal's d and 0.7 for a metal's p."}, "notes": ["Our DFT code projects the states on free atoms' orbitals, made orthogonal by Löwdin's method, and our own script averages over energy, so counts and shares are approximate.", "A shell's centre is the mean energy of the middle 80% of its filled states, over all its element's atoms, and its marks are the means around their 10% and 90% points. Its count includes its share of the bonds, so a formally empty shell has one too.", "Energies are from the Fermi level, and states are counted down to −12 eV, or −17 for Y 4d. A shell may have gaps between its marks, so its centre is a mean and needn't be a level. Weight in a distant band can pull a mark far out, and the centre too.", "Densities of states are of both spins, and are converged to about 5%, except beside narrow peaks and in dips. Those at the Fermi level are averaged over about 0.1 eV, so beside a steep edge they take in its tail.", "The rest of the states lies in shells that aren't named, such as most elements' outer s, or in no orbital, as between the atoms. Most metals' empty p shells aren't projected on, so their neighbours' counts and shares take in part of that weight.", "The d shell of Y is wide enough to take in part of the neighbours' states, so its weight in the filled states and at the Fermi level can be too high."], "caution": "The crystal's structure or ground state is in some doubt; see the notes after the results.", "values": {"filled_shells": {"Y 4d": {"electrons_per_atom": 2.4, "centre_eV": -1.24, "lower_mark_eV": -3.3, "upper_mark_eV": -0.2}, "Ag 4d": {"electrons_per_atom": 9.7, "centre_eV": -5.17, "lower_mark_eV": -5.4, "upper_mark_eV": -4.8}}, "states_at_the_fermi_level_per_eV_per_atom": 0.81, "mean_states_per_eV_per_atom_in_ranges_from_the_fermi_level": {"−1.5 to 0 eV": 0.77, "−0.3 to 0 eV": 0.87, "0 to 0.3 eV": 0.84, "0 to 1.5 eV": 0.82}, "shares_at_the_fermi_level_percent": {"Y 4d": 70, "Ag 4d": 1, "the rest": 29}, "states_at_the_fermi_level_per_eV_per_atom_of_its_element": {"Y 4d": 1.14, "Ag 4d": 0.061}}, "structure": {"cell": {"a": 3.73, "c": 15.334}, "sites": [["Y", "2g", 0, 0, 0.1292], ["Y", "2g", 0, 0, 0.386], ["Mg", "1c", 0.5, 0.5, 0], ["Mg", "2h", 0.5, 0.5, 0.255], ["Ag", "1d", 0.5, 0.5, 0.5]], "relaxed_in": "r²SCAN", "starting_structure": "a calculated one from the Alexandria database"}, "ground_state": {"method": "r²SCAN", "program": "our DFT code", "energy_above_hull_meV_per_atom": 6, "magnetic_order": "ferromagnetic", "kind_of_order_is_decided_in_this_method": false}, "notes_on_the_results": {"notes": ["Within 1.5 eV of the Fermi level the density of states, per eV and atom and averaged over about 0.1 eV, is highest (1.14) at +0.35 eV. It stays above half of that from −1.28 to +0.68 eV. Within 1.5 eV of the Fermi level it is lowest (0.38) at the lower end of that range.", "The remaining notes are on the crystal's structure and ground state.", "The magnetic order is undecided, since a rougher run with opposed spins, which are slight within the atomic spheres, ended near or below parallel spins and wasn't followed up. DFT often gives a metal weak moments that the real one lacks, so this one's may not be real."]}, "run_times": {"this_property": ["Our DFT code, r²SCAN single point with density of states (8 atoms, 300 k-points, 1,620-point k-mesh for the density of states, spin-polarised): 32 s on 16 vCPUs (AMD EPYC)."]}}